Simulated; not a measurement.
{"formula": "KBeCrS3", "space_group": "Cmcm", "property": "altermagnetism and spin splitting", "method": {"name": "r²SCAN", "program": "dft", "known_error": "Its classing of a given order agreed with a second analysis for all 137 antiferromagnets in our tests, and r²SCAN overstated the largest splitting by 40% in the one metal that we set against photoemission (Yang et al., arXiv:2405.12575)."}, "notes": ["These values belong to the calculated collinear order, which may well not be the real one, and another order would have others.", "The remaining notes are on the crystal's structure and ground state.", "r²SCAN can choose the wrong magnetic order, or give one to a crystal that really has none."], "caution": "Some of these results are doubtful; see the notes after them.", "values": {"is_altermagnet": true, "largest_spin_moment_within_a_sphere_μB": 2.78, "wave_type": "d", "mean_splitting_in_the_top_1_eV_of_filled_states_eV": 0.015, "mean_splitting_in_the_bottom_1_eV_of_empty_states_eV": 0.003, "largest_splitting_in_those_filled_states_eV": 0.126, "is_clearly_below_other_sorts_of_order": false, "best_other_order_less_best_altermagnet_meV_per_magnetic_atom": 0.1}, "structure": {"cell": {"a": 3.561, "b": 14.018, "c": 9.373}, "sites": [["K", "4c", 0, 0.2574, 0.25], ["Be", "4c", 0, 0.5347, 0.25], ["Cr", "4a", 0, 0, 0], ["S", "4c", 0, 0.9455, 0.25], ["S", "8f", 0, 0.3894, 0.5602]], "relaxed_in": "r²SCAN", "starting_structure": "a calculated one from the Open Quantum Materials Database"}, "ground_state": {"method": "r²SCAN", "program": "dft", "energy_above_hull_meV_per_atom": 0, "magnetic_order": "antiferromagnetic"}, "notes_on_the_results": {"notes": ["In the calculated order, spins are parallel out to 3.56 Å, and opposed in all of the Cr–Cr pairs at 4.69 Å and in all at 5.89 Å. The real crystal's pattern can be another.", "It is an altermagnet, of d-wave type. No translation or inversion takes one spin's atoms to the other's, but a twofold rotation does. So the two spins' bands are split, with a sign that changes across two surfaces through Γ. Of the orders that were searched, the best that isn't an altermagnet lies within 0.5 meV per Cr of it, which is too close to rank. That compares the best order of each sort on the structure and k-points of the search's rougher runs, and so leaves out what each gains by relaxing. An order that alternates from cell to cell is no altermagnet. For each of the 5 distinct ways to double the cell, the one that is most like this order was also run, with no atom moved from this order's own relaxed structure. The lowest of those, which alternates across the (010) planes, lies within 0.5 meV per Cr of it, which is too close to rank. The energy that is given for the best other order counts the lowest of the doubled cells too.", "The splittings leave out spin–orbit coupling, and are between each band and the same band of the other spin at its k-point. A mean splitting is over a mesh of 1,009 k-points that is skewed to keep off the planes where symmetry allows no splitting. The largest splitting found in the top 1 eV of the filled states is 0.13 eV, between −1.12 and −0.99 eV from the valence top, at a point near k = (0, 0.46, 0.26). Bands are paired in order of energy, which understates a splitting where they cross. Here k is in the reciprocal axes of the conventional cell.", "The remaining notes are on the crystal's structure and ground state.", "Without a U, the gap in r²SCAN of a compound with moments on an open d shell can be several times too narrow."]}, "run_times": {"this_property": ["r²SCAN single point with band energies (12 atoms, 180 k-points, bands at 504 k-points, spin-polarised): 26 s on 16 vCPUs (AMD EPYC).", "r²SCAN single point (12 atoms, 80 k-points, spin-polarised): 20 s on 4 vCPUs (Intel Xeon).", "r²SCAN single point, 5 runs (24 atoms, 40 k-points, spin-polarised): 12 to 25 s each on 16 vCPUs, summing to 88 s.", "Together these used 32 vCPU-minutes."]}}